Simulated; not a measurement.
{"formula": "CeO2", "space_group": "Fm-3m", "property": "relaxed structure and ground state", "method": {"name": "r²SCAN0", "program": "dft", "in_general": "The crystal is relaxed with density functional theory in a plane-wave PAW code, using r²SCAN0, a hybrid of r²SCAN with a quarter of exact exchange, with spin. DFT starts from a learned potential's guess (PET-MAD or PET-OMat) where that lies near the starting structure, and from the starting structure too where the guess goes far. A few collinear magnetic orders are tried wherever a moment survives, and the relaxation keeps the starting symmetry unless such an order lowers it. All this is at 0 K, for perfectly ordered crystals, without zero-point energy, spin–orbit coupling, a Hubbard U or long-range dispersion forces. Here r²SCAN relaxes each crystal first and searches its magnetic orders. r²SCAN0 then relaxes it again on a coarser k-mesh, and its energy is corrected to the usual mesh by the change that r²SCAN shows between the two. In HSE06, where we tested it, that leaves an error of about 2 meV per atom in an insulator, and up to 20 in a metal. Where both functionals give a crystal no moments and a gap of over 0.15 eV, and r²SCAN shows that the coarser mesh displaces its structure, that is corrected in the same way.", "caveats": ["Elemental Ce has several states of the f electrons in r²SCAN0, and we haven't checked that the lowest is found. So a formation energy is less sure than usual."]}, "notes": ["Elemental Ce has several states of the f electrons in r²SCAN0, and we haven't checked that the lowest is found. So a formation energy is less sure than usual."], "values": {"volume_Å3_per_atom": 13.04, "density_g_per_cm3": 7.3, "formation_energy_eV_per_atom": -3.646, "band_gap_eV": 4.67, "least_direct_gap_eV": 4.83, "magnetic_order": "none"}, "structure": {"cell": {"a": 5.389}, "sites": [["Ce", "4a", 0, 0, 0], ["O", "8c", 0.25, 0.25, 0.25]], "relaxed_in": "r²SCAN0", "starting_structure": "a measured one from the Crystallography Open Database", "before_relaxation": {"space_group": "Fm-3m", "cell": {"a": 5.41}, "sites": [["Ce", "4a", 0, 0, 0], ["O", "8c", 0.25, 0.25, 0.25]]}}, "measured": ["Measured at 295 K: a = 5.410 Å (Artini et al., Inorganic Chemistry, 2015; COD 4343161). The relaxed volume is 1.2% smaller."], "notes_on_the_results": {"notes": ["Relaxed CeO₂: space group Fm-3m, 3 atoms in the primitive cell, 13.04 Å³ per atom, 7.30 g/cm³", "Neighbours: Ce has 8 O at 2.33 Å [CeO₈ cube]. O has 4 Ce at 2.33 Å. The shortest Ce–Ce distance is 3.81 Å.", "Formation energy: −3.646 eV per atom, from distorted fcc Ce (space group I4/mmm, ferromagnetic in the lowest state that our search found in r²SCAN0) and O₂ molecules.", "Magnetism: no moments.", "r²SCAN had relaxed the crystal to 13.40 Å³ per atom.", "Band gap (r²SCAN0): 4.67 eV, indirect, from a point near k = (0.53, 0.53, 0) to L. The least direct gap is 4.83 eV, at a point near k = (0.56, 0.56, 0). On this structure r²SCAN's gap is 2.29 eV, and its least direct gap is 2.39 eV. Here k is in the reciprocal axes of the conventional cell."]}, "run_times": {"this_calculation": ["r²SCAN single point, 4 runs (3 atoms): from 1 s (5×5×5 k-mesh) to 7 s (1,024 k-points) on 4 vCPUs (Intel Xeon), summing to 13 s.", "r²SCAN relaxation (3 atoms, 6×6×6 k-mesh, 4 steps): 3 s on 4 vCPUs (AMD EPYC 9R45).", "r²SCAN0 relaxation (3 atoms, 5×5×5 k-mesh, 5 steps): 71 s on 16 vCPUs (Intel Xeon).", "r²SCAN single point with band energies, 2 runs (3 atoms, 6×6×6 k-mesh): 2 s (bands at 22 k-points) and 4 s (bands at 69 k-points) on 4 vCPUs (Intel Xeon).", "r²SCAN0 single point with band energies (3 atoms, 6×6×6 k-mesh, bands at 4 k-points): 11 s on 16 vCPUs (Intel Xeon).", "Together these used 23 vCPU-minutes."]}}